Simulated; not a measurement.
{"formula": "Sr2CaIrO6", "space_group": "P2_1/c", "property": "surface energy and band edges", "of": {"face": "(0 1 0)", "termination": "O, with O at 0.46 Å and Sr at 1.32 Å beneath it as cut"}, "method": {"name": "r²SCAN on a slab", "program": "dft"}, "notes": ["The cut isn't flat, but goes round some atoms.", "The cut breaks 17.0 Sr–O (2.54 to 2.87 Å) and 8.5 Ca–O (2.27 to 2.29 Å) bonds per nm², for the two new faces together.", "The slab is bare and stoichiometric. A learned potential (PET-OMat) chose its cut and starting positions, from which r²SCAN relaxed it.", "The values leave out spin–orbit coupling.", "The remaining notes are on the crystal's structure and ground state.", "The magnetic orders were compared without spin–orbit coupling, which is strong on Ir, and can change which is lowest.", "r²SCAN can choose the wrong magnetic order, or give one to a crystal that really has none."], "caution": "Some of these results are doubtful; see the notes after them.", "values": {"surface_energy_J_per_m2": null, "ionisation_energy_eV": null, "electron_affinity_eV": null}, "structure": {"cell": {"a": 5.751, "b": 5.856, "c": 9.968, "beta": 124.9}, "sites": [["Sr", "4e", 0.2596, 0.0437, 0.7498], ["Ca", "2a", 0, 0, 0], ["Ir", "2d", 0.5, 0, 0.5], ["O", "4e", 0.1931, 0.0231, 0.2717], ["O", "4e", 0.2702, 0.69, 0.0391], ["O", "4e", 0.3585, 0.2312, 0.0445]], "relaxed_in": "r²SCAN", "starting_structure": "a calculated one from the Materials Project", "slab": {"atoms": 40, "thickness_A": 11.7, "surface_cell": {"a": 5.75, "b": 8.18, "gamma": 90.3}}}, "ground_state": {"method": "r²SCAN", "program": "dft", "energy_above_hull_meV_per_atom": 0, "magnetic_order": "antiferromagnetic"}, "notes_on_the_results": {"notes": ["More than 3.5 Å below the face, neighbouring atoms move 0.7 Å against each other as the slab relaxes, so it may no longer be a piece of this crystal. So its figures are unreliable, and none is given as a value.", "The remaining notes are on the crystal's structure and ground state.", "Without a U, the gap in r²SCAN of a compound with moments on an open d shell can be several times too narrow."], "on_the_method": {"known_error": "None applies, since it gives no value."}}, "run_times": {"this_property": ["The learned potential PET-OMat, first guess at the structure, which DFT may not use (20 atoms): 7 s on 4 vCPUs (Intel Xeon).", "The learned potential PET-OMat, screening and relaxations of candidate slabs, 3 runs (at most 96 atoms): from 95 s (1 face) to 5.2 min (14 faces) on 16 vCPUs, summing to 9.2 min.", "r²SCAN relaxation in a fixed cell, 8 runs (spin-polarised, cell with vacuum): from 84 s (40 atoms, 16 k-points, 7 steps) to 6.6 min (60 atoms, 49 k-points, 5 steps) on 16 vCPUs (AMD EPYC), summing to 21 min.", "r²SCAN single point, 16 runs (spin-polarised): from 19 s (20 atoms, 120 k-points) to 9.1 min (60 atoms, 100 k-points, cell with vacuum) on 16 vCPUs, summing to 37 min.", "r²SCAN single point with band energies, 5 runs (spin-polarised): from 9 s (20 atoms, 30 k-points, bands at 1 k-point) to 13 min (60 atoms, 100 k-points, bands at 38 k-points, cell with vacuum) on 16 vCPUs (AMD EPYC), summing to 20 min.", "HSE06 single point with band energies (20 atoms, 30 k-points, bands at 3 k-points, spin-polarised): 57 s on 16 vCPUs (AMD EPYC).", "HSE06 single point, 3 runs (40 atoms, spin-polarised, cell with vacuum): from 31 min (6 k-points) to 63 min (16 k-points) on 16 vCPUs (AMD EPYC), summing to 2.1 h.", "Together these used 57 vCPU-hours.", "These runs were for 4 cuts of its faces together."]}}